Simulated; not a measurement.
{"formula": "Fe2Rh3Pd2", "space_group": "Cmmm", "property": "electric field gradients and quadrupole couplings", "method": {"name": "r²SCAN", "program": "our DFT code", "known_error": "In our tests on 74 crystals, none a known magnet or with a U, 83 quadrupole couplings lay typically 10% from the measured ones, but small ones can be far off, and in four salts with nearly degenerate d orbitals Fe's Mössbauer splittings were mostly 1.6 to 3 times too large."}, "notes": ["The gradients are for atoms at rest. Vzz is the tensor's principal value of largest size. A coupling is the size of eQVzz/h, for the isotope's tabulated quadrupole moment Q (Stone, IAEA, INDC(NDS)-0833, 2021). A site's number counts its element's sites in the structure's order.", "The gradient at Pd is what is left of large parts that cancel. In our repeats of gradients over 0.3 × 10²¹ V/m² that passed our other checks, our DFT code's and VASP's sizes differed by over a quarter at 3 of 36 sites of Pd and 12 of 55 of Pt.", "The gradients are those of the magnetic state, whose order, uneven filling of the orbitals or slight distortion can give a site a gradient or an asymmetry that the structure's symmetry forbids. Where it makes a site's atoms differ, the largest is given. An NQR line leaves out the hyperfine field of that order, which would split it.", "The remaining notes are on the crystal's structure and ground state.", "r²SCAN puts the magnetic metals Cr, Fe and Co too low in energy beside many of their compounds, so one that has been made can seem unstable, most of all where that element is among its competing phases.", "r²SCAN can give a metal moments that are too large, or that the real one lacks, and can choose the wrong order."], "caution": "Some of these results are doubtful; see the notes after them.", "values": {"sites": {"Fe": {"Vzz_1e21_V_per_m2": 1.84, "asymmetry": 0.02}, "Rh1": {"Vzz_1e21_V_per_m2": null}, "Rh2": {"Vzz_1e21_V_per_m2": 0.94, "asymmetry": 0.01}, "Pd": {"Vzz_1e21_V_per_m2": 3.7, "asymmetry": 0.22, "Vzz_axis": "along b", "isotope": "105Pd", "quadrupole_coupling_size_MHz": 59.1, "highest_NQR_line_MHz": 17.6}}}, "structure": {"cell": {"a": 2.7, "b": 26.835, "c": 2.704}, "sites": [["Fe", "4i", 0, 0.1382, 0], ["Rh", "2a", 0, 0, 0], ["Rh", "4j", 0, 0.4294, 0.5], ["Pd", "4j", 0, 0.2944, 0.5]], "relaxed_in": "r²SCAN", "starting_structure": "a calculated one from the Alexandria database"}, "ground_state": {"method": "r²SCAN", "program": "our DFT code", "energy_above_hull_meV_per_atom": 108, "magnetic_order": "antiferromagnetic"}, "notes_on_the_results": {"notes": ["In 10²¹ V/m², Vzz comes out as −0.61 (asymmetry 0.11) at Rh1. That isn't given as a value, since it changes much with the k-points.", "By Löwdin's projections, Pd's d orbitals hold 9.36 electrons, and dxy + dx²−y² − (dxz + dyz)/2 − dz² is +0.02, with z along the axis of Vzz. These counts move charge from anions to cations, so they compare only between sites with like neighbours, and to about 0.03 electron. A positive imbalance makes Vzz more positive, but uneven p orbitals, which aren't counted, often outweigh it.", "At Fe and Rh2, a coarser mesh of k-points may change the gradient by up to a quarter, or by 0.04 × 10²¹ V/m² where it is small."]}, "run_times": {"this_property": ["Our DFT code, r²SCAN single point with electric field gradients, 2 runs (14 atoms, spin-polarised): 49 s (450 k-points) and 60 s (988 k-points) on 16 vCPUs (AMD EPYC).", "Our DFT code, r²SCAN single point (14 atoms, 450 k-points, spin-polarised): 42 s on 16 vCPUs (AMD EPYC).", "Together these used 40 vCPU-minutes."]}}